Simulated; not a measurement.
{"step": "CH3CH2I* → CH3CHI* + H*", "covered_by": "PF3*, 3 in the cell, or 3.0 a nm²", "face": "Rh(111)", "about": "Part of a network of reactions for the thermal atomic layer deposition of Rh on itself. The slab was cut from the crystal at rev-vdW-DF2's lattice (a = 3.811 Å), and is 6.6 Å thick, with its lowest 50% of atoms held. In rev-vdW-DF2's tests of this slab with Cl, CO and an adatom, a finer k-mesh than the energies' moved an energy of adsorption by up to 0.01 eV (0.6%), a wider cell (where the site was the same) by 0.04 eV (2.1%), and more held layers by 0.06 eV (3.0%), where the percentages are of those energies' mean size. The clean slab has no moment in rev-vdW-DF2, but r²SCAN+rVV10 has a magnetic state that is 3 meV an atom lower, which isn't used.", "method": "Plane-wave PAW DFT in our DFT code. rev-vdW-DF2 made the structures and vibrations, from starts that learned potentials proposed, and r²SCAN+rVV10, optB88-vdW and RPBE are single points on those structures. optB88-vdW is close kin to rev-vdW-DF2, so their agreement shows little. RPBE has no dispersion, so it binds large fragments too weakly, to the slab and to each other. A star marks what is adsorbed. Energies are electronic, with no zero-point energy unless they say so. PET-MAD ran with D3 dispersion. The slab is Rh64, with its lowest 32 atoms held, in a cell of 1.01 nm² by 25 Å, with a dipole correction. Its k-mesh is 2×2 shifted for structures and 3×3 shifted for energies, which are extrapolated from a Gaussian smearing of 0.2 eV. Each energy had a search for lower electronic states. rev-vdW-DF2's also tested for a magnet, and the other methods have spin only where it found one. In a bond or a structure the slab's atoms are marked (s) and the layer's (l), and z is from the slab's highest atom under the layer alone. Atoms count as bonded within 1.22 times the sum of their covalent radii plus 0.1 Å, and hollows of different stacking aren't told apart. Wavenumbers are with the slab held still, so by the reduced mass the stretch of a bond to one of its atoms is too low, by up to about half where that atom is much the lighter. The layer is held still too, so the stretch of a heavy atom's bond to one of its light atoms can be several times too low. The layer's copies are spectators, and whatever the equation names is added to them. Every structure has that same count, which stay whole on the slab but are arranged anew, and its energy is taken against the layer alone, as its own search arranged it, which needn't be the lowest way. What is added can squeeze the spectators into the rest of a small cell, which can cost more than on a wide face at this coverage. Only a metal atom that is added, bare or in a complex, may bond to spectators, and not if one of its ligands is their like. Any other bond to one counts as another species, and so as another step. Whether such a layer would form, or last at a process's temperature, isn't tested here. Each reactant and product is at its lowest found, in a cell of its own with the whole layer.", "the_layer_alone_in_rev-vdW-DF2": {"copies_by_their_bonds": {"P to 1 Rh": 3}}, "search": "The learned potential PET-MAD began 18 scans and 40 guesses with the bonds half made, tried tops in 96 further arrangements of the spectators, and refined the lowest. DFT tried 3 of its lowest paths, and a lower one may exist. Moves between sites, of the spectators too, are taken to be faster than the step.", "known_errors": ["Against 15 barriers of small molecules on Ru, Rh, Ir and NiAl, derived from measurements (three are those of functionals that match molecular beams, one of them RPBE), the mean absolute error was 0.41 eV (46% of the mean size) in rev-vdW-DF2, 0.50 (55%) in r²SCAN+rVV10, 0.35 (39%) in optB88-vdW and 0.16 (18%) in RPBE. On average rev-vdW-DF2 put the 7 from the gas 0.56 eV (77%) too low, the 5 splittings on the surface 0.29 eV (31%) too low and the 3 recombinations 0.28 eV (22%) too high. In rev-vdW-DF2, 29 differences between them of over 0.2 eV (0.87 on average) were 58% off, and 86% had the right sign. So rev-vdW-DF2 missed our pass mark (0.2 eV and 25%, with differences under 50% off and 85% right in sign). RPBE met it. Trends between faces are barely tested. No measured case had a halogen, a precursor or a large ligand, or was on Mo or a silicide.", "That check is of clean faces. Among spectators only two values were checked, water's binding among O on Ru and CO's barrier to burning among O on Rh (with 0.44 of a layer, against the measured 0.5), and the mean absolute error was 0.18 eV (20% of the mean size) in rev-vdW-DF2, 0.33 (37%) in r²SCAN+rVV10, 0.18 (21%) in optB88-vdW and 0.27 (30%) in RPBE. These are too few for a pass.", "A lower arrangement may exist. A fragment that is no step's reactant has seldom had such a start.", "Of 161 random states and tops on covered faces, a search twice as long from another seed found one lower by over 0.1 eV for 29 (18%), by 1.12 eV at most, and only a higher one for 25. It found one for 1 of the 2 that had none.", "In 14 random cases with no spin in the narrower cells, VASP's r²SCAN+rVV10 gave the saddles' heights over their two ends within 0.008 eV of this program's on average (1.0% of their mean size), and 0.04 eV at worst."], "outcome": "On the lowest proposed path DFT couldn't converge this step's saddle, so the barrier is only an estimate, which may be too high or too low. The top is no stationary point: DFT relaxed it with its reacting coordinates held where PET-MAD's path was highest, and with springs on any other bond within the adsorbate that was about to part. Its distances from the slab were held too, as a first relaxation slid away from that point or was otherwise unsound. ", "in_rev-vdW-DF2": {"apart": {"CH3CH2I*": "I to 3 Rh", "H*": "H to 3 Rh"}, "at_the_top": {"bonds_to_the_slab_Å": {"C5–Rh(s)": [2.29], "H6–Rh(s)": [1.79], "I8–Rh(s)": [2.55, 2.66, 3.17]}, "own_bonds_Å": {"C1–H2": 1.1, "C1–H3": 1.1, "C1–H4": 1.1, "C1–C5": 1.5, "C5–H6": 1.27, "C5–H7": 1.1, "C5–I8": 2.5}, "bader_charge_e": 0.25, "bader_charges_e": {"C1": 0.02, "H2": 0.06, "H3": 0.02, "H4": 0.01, "C5": -0.21, "H6": 0.04, "H7": 0.09, "I8": 0.22}, "work_function_eV": {"the_layer_alone": 5.61, "with_it": 5.16}, "wavenumbers_cm-1": "234i 127i 75 78 88 138 182 196 264 633 839 899 989 1059 1178 1240 1338 1383 1400 1420 2886 2970 3002 3029", "to_the_nearest_spectators_Å": ["H4–P(l) 3.28", "I8–F(l) 3.42", "I8–P(l) 3.82"], "structure_Å": "C1 0.00 0.00 2.89; H2 -0.17 1.05 3.19; H3 0.22 -0.58 3.79; H4 0.89 -0.01 2.23; C5 -1.23 -0.50 2.17; H6 -1.62 0.39 1.35; H7 -2.14 -0.57 2.78; I8 -1.11 -3.00 2.06; Rh(s) -1.25 -0.56 -0.12; Rh(s) -1.25 -5.25 -0.16; Rh(s) -2.62 -2.89 -0.13; Rh(s) 0.16 -2.90 -0.15; P(l) 4.10 -0.70 2.14; F(l) 0.24 -6.10 2.60; P(l) -4.16 -5.30 2.14"}}, "notes": ["CH3CHI* has no energy on this layer, as no state was found in which both stay whole, with no bond between them that would count as another species.", "The clean face's top is no saddle.", "Past the top further bonds part, to give CH3CH* + H* + I*, so the path doesn't end at the equation's products.", "Where a top lies below the reactants or the products, the barrier is only the rise to the higher of those."], "doubts": ["The barrier to getting through the layer from the gas has no estimate here, and may be what limits this step."], "run_times": ["a search for a fragment's layers with the learned potential PET-MAD (96 atoms): 1,648 s on 16 vCPUs (AMD EPYC).", "anneals by molecular dynamics, and relaxations with a learned potential, and not DFT (76 atoms): 96 s on one shared H100.", "relaxations with a learned potential, and not DFT (76 atoms): 1 s on one shared H100.", "rev-vdW-DF2 relaxation of a slab in our DFT code, 4 runs (76 atoms): 60 to 144 s each on 16 vCPUs (AMD EPYC).", "rev-vdW-DF2 single point on a slab in our DFT code, with a search for lower electronic states, 4 runs (76 to 84 atoms): 34 to 1,136 s each on 16 vCPUs (AMD EPYC, Intel Xeon).", "a search for a fragment's poses with the learned potential PET-MAD (72 atoms): 374 s on 16 vCPUs (AMD EPYC).", "a search for a step's saddles with the learned potential PET-MAD, 2 runs (72 to 84 atoms): 1,677 to 3,746 s each on 16 vCPUs (AMD EPYC, Intel Xeon).", "a search for a fragment's poses among spectators with the learned potential PET-MAD (84 atoms): 342 s on 16 vCPUs (Intel Xeon).", "rev-vdW-DF2 search for a saddle and its ends in our DFT code, with the learned potential PET-MAD choosing the steps, 2 runs (84 atoms): 5,109 to 9,371 s each on 16 vCPUs (AMD EPYC, Intel Xeon).", "r²SCAN+rVV10 single point on a slab in our DFT code, with a search for lower electronic states, 2 runs (76 to 84 atoms): 227 to 300 s each on 16 vCPUs (AMD EPYC, Intel Xeon).", "optB88-vdW single point on a slab in our DFT code, with a search for lower electronic states, 2 runs (76 to 84 atoms): 82 to 88 s each on 16 vCPUs (AMD EPYC, Intel Xeon).", "RPBE single point on a slab in our DFT code, with a search for lower electronic states, 2 runs (76 to 84 atoms): 60 to 170 s each on 16 vCPUs (AMD EPYC, Intel Xeon).", "rev-vdW-DF2 relaxation of a held top in our DFT code, with the learned potential PET-MAD choosing the steps, 2 runs (84 atoms): 222 to 501 s each on 16 vCPUs (AMD EPYC, Intel Xeon).", "rev-vdW-DF2 force constants of an adsorbate by finite differences in our DFT code, 2 runs (84 atoms): 338 to 356 s each on 16 vCPUs (AMD EPYC)."]}